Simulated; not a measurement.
{"formula": "Ca6TeS4", "space_group": "Cmcm", "property": "magnetic ground state among collinear orders", "method": {"name": "r²SCAN+rVV10", "program": "dft", "known_error": "On metals with no moment on V to Ni or in an f shell in our tests, it told rightly whether a magnet has a net moment or is an antiferromagnet in 4 of 7, gave moments to 7 of 18 that have no magnetic order, and made weak magnets' moments several times too large. Its competing phases and elements may have used any of our builds. Put on one zero, their energies agreed within 0.13 meV per atom in nine of ten, but about one magnetic run in fifty ended in another state."}, "notes": ["The moments are spins alone, and a site's is that within a sphere whose radius is about 0.4 of its atom's shortest bond.", "A label such as Ca2 counts that element's sites, in the structure's order.", "The values leave out spin–orbit coupling."], "caution": "Some of these results are doubtful; see the notes after them.", "values": {"magnetic_order": "antiferromagnetic", "kind_of_order_is_decided_in_this_method": true, "net_moment_μB_per_formula_unit": 0.0, "site_moments_μB": {"Ca2": [0.07, -0.07], "Ca4": [0.05, -0.05], "S1": [0.01, -0.01]}, "list_of_orders": [{"order": "the ground state's order (spins opposed in none of the Ca4–Ca4 pairs at 4.08 Å, all of the Ca2–Ca4 pairs at 4.48 Å, all at 6.06 Å and all of the Ca4–Ca4 pairs at 6.63 Å)", "energy_meV_per_magnetic_atom": -7.6}, {"order": "spins opposed in none of the Ca4–Ca4 pairs at 4.08 Å, all of the Ca2–Ca4 pairs at 4.48 Å, all at 6.06 Å and none of the Ca4–Ca4 pairs at 6.63 Å", "energy_meV_per_magnetic_atom": -7.1}, {"order": "spins opposed in none of the Ca4–Ca4 pairs at 4.08 Å, all of the Ca2–Ca4 pairs at 4.48 Å, all at 6.06 Å and half of the Ca4–Ca4 pairs at 6.63 Å", "energy_meV_per_magnetic_atom": -7.0}, {"order": "parallel spins", "energy_meV_per_magnetic_atom": 0}]}, "structure": {"cell": {"a": 4.076, "b": 13.34, "c": 20.496}, "sites": [["Ca", "4a", 0, 0, 0], ["Ca", "4c", 0, 0.1579, 0.25], ["Ca", "8f", 0, 0.2722, 0.5804], ["Ca", "8f", 0, 0.4643, 0.1602], ["Te", "4c", 0, 0.837, 0.25], ["S", "8f", 0, 0.0956, 0.1221], ["S", "8f", 0, 0.3635, 0.0434]], "relaxed_in": "r²SCAN+rVV10", "starting_structure": "a calculated one from the Alexandria database"}, "ground_state": {"method": "r²SCAN+rVV10", "program": "dft", "energy_above_hull_meV_per_atom": 83}, "notes_on_the_results": {"notes": ["By their coarse meshes of k-points, the list's energies can be several meV off.", "Spins are parallel out to 4.08 Å, and opposed in all of the Ca2–Ca4 pairs at 4.48 Å and in none of the Ca4–Ca4 pairs at 5.49 Å. Each spin is spread over several atoms or lies between them. The spin density's absolute value adds up to 0.91 μB per formula unit, and the moments within atomic spheres, without their signs, to 0.22. The state that counts as parallel spins has a net moment of 0.82 μB per formula unit. DFT often gives a metal weak moments that the real one lacks, so this one's may not be real.", "This is the lowest state found from 20 collinear starts. The list's distances and energies, per magnetic atom, are from rougher runs with fewer k-points, on the structure relaxed from parallel spins. With the full k-points, and relaxed only where that promised a gain, this state lies 5.1 meV per magnetic atom below parallel spins. Relaxing this order promised next to no gain, so its structure is the one to which the parallel start relaxed. Most of the moment lies outside the spheres of the atoms that count as magnetic, so these energies aren't couplings between those atoms' spins. The list leaves out the starts that lost their opposed spins, or that were compared only on other k-points, and some higher states. On the structure relaxed from parallel spins, this order lies 5.1 meV per magnetic atom below them with the full k-points, and 5.5 below them with a finer mesh. The atoms that count as magnetic here are half of the Ca.", "The ground state's Fermi level lies about 0.5 eV above a gap of about 0.7 eV, with 4 electrons between them for every 44 atoms."]}}